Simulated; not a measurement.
{"formula": "YAuSn", "space_group": "F-43m", "property": "effective masses", "method": {"name": "r²SCAN without spin–orbit coupling or phonons, as the bare bands' conductivity masses, averaged over each edge's carriers at 300 K", "program": "The DFT code and BoltzTraP2 26.3.1", "known_error": "In our tests on two lead chalcogenides, of whose gaps spin–orbit coupling takes much, masses without it were about four times the measured ones or more."}, "notes": ["The distance to the next band is the least at one k-point, among the states within 0.1 eV of the edge.", "Spin–orbit coupling splits a degenerate valence top, and in our tests on nine cubic crystals made the holes' density-of-states mass 1.8 times lighter.", "The remaining notes are on the crystal's structure and ground state.", "In an intermetallic compound, boride, carbide or silicide of a transition metal, the gap in r²SCAN can be too wide as well as too narrow.", "With spin–orbit coupling a gap in r²SCAN is usually too narrow, so it needn't be nearer the real one than the gap without."], "caution": "Some of these results are doubtful; see the notes after them.", "structure": {"cell": {"a": 6.697}, "sites": [["Y", "4a", 0, 0, 0], ["Au", "4c", 0.25, 0.25, 0.25], ["Sn", "4b", 0.5, 0.5, 0.5]], "relaxed_in": "r²SCAN", "starting_structure": "a calculated one from the Alexandria database"}, "values": {"electron_mass_mₑ": 0.39, "electron_density_of_states_mass_mₑ": 1.4, "effective_density_of_conduction_states_at_300_K_per_cm3": 4.1e+19, "conduction_bottom_at": "X", "distance_to_the_next_conduction_band_eV": 2.06, "hole_mass_mₑ": 0.35, "hole_density_of_states_mass_mₑ": 1.2, "effective_density_of_valence_states_at_300_K_per_cm3": 3.4e+19, "valence_top_at": "Γ", "distance_to_the_next_valence_band_eV": 0.0}, "ground_state": {"method": "r²SCAN", "program": "dft", "energy_above_hull_meV_per_atom": 0, "magnetic_order": "none"}, "notes_on_the_results": {"notes": ["Spin–orbit coupling, which is left out, takes much of HSE06's gap, so the real masses may be far from these, and even several times lighter.", "Three bands meet at the valence top, to within 5 meV.", "With spin–orbit coupling HSE06 leaves little or no gap, so the real crystal may be a semimetal without these band edges.", "The remaining notes are on the crystal's structure and ground state.", "Spin–orbit coupling takes the ground state's density of states at the Fermi level from 0.00 to 0.03 per eV per atom."]}, "run_times": {"this_property": ["r²SCAN single point with band energies, 6 runs (3 atoms, 7×7×7 k-mesh): from 5 s (bands at 35 k-points) to 11 s (bands at 320 k-points) on 4 vCPUs (AMD EPYC), summing to 55 s.", "BoltzTraP2, band interpolation and Boltzmann transport (3 atoms, 4 bands, 536 irreducible k-points): 39 s on 4 vCPUs (AMD EPYC).", "Together these used 6.3 vCPU-minutes."]}}